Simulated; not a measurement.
{"material": "CuPd(110) on B-ended Mo₂B(001) (CuAl₂ structure)", "family": "metal films on borides", "design": {"metal": "CuPd(110)", "substrate": "Mo2B(001):B"}, "interface": "CuPd(110) on B-ended Mo₂B(001) (CuAl₂ structure)", "metal_structure": "caesium chloride", "model": "A clean film on a clean face, at 0 K. It is strained to a common cell with at least six of its atoms to a layer, and never to a smaller one or a multiple of that, even where the two lattices match, so it usually meets the face at many different sites. The work of adhesion is the work to part them, or twice the metal's surface energy if that is less. The contact angle follows from it by the Young–Dupré equation.", "method": "r²SCAN+rVV10 with PAW at 450 eV, in the DFT code. The learned potential PET-MAD searched for the face's reconstruction and the film's placing, and DFT relaxed the lowest that it found, with the ceramic's lower half held and the film's outer layers rigid. There is no dipole correction. Each material's crystal and surface energy, and an insulator's band edges, were calculated once beforehand, and aren't among this design's timed runs.", "check_against_measurements": {"summary": "The work of adhesion was compared with published wetting, mostly read at second hand (Samsonov 1973, Passerone 2006 and 2007, and others). Nearly all is of liquid drops, whose works were divided by 0.78, the median ratio of the liquids' measured tensions to the calculated surface energies. On 18 pairs, changes were 1.21 J/m² off, against 1.36 for predicting none. All 18 were calculated to wet fully, though 13 were measured at over 90°, perhaps on oxidised faces. Each value is then twice the metal's surface energy, whatever the substrate. With one disputed pair, Cu on TiB₂, the method is no better than predicting no change. The height is unchecked. Those pairs are all on TiB₂, ZrB₂ and HfB₂, so the other borides are unchecked, as are films of Sb, Bi and compounds.", "properties": {"work of adhesion": {"bar": "missed, with an error in a change of 1.21 J/m² where at most 0.45 was allowed, and 55% of signs right where 80% were needed", "least_change_taken_as_resolved": "1.3 J/m²"}}}, "known_limit": "The work to part is the strained film's, while the metal's surface energy is the unstrained one. The contact angle, the cap on the work of adhesion and any interface energy therefore mix the two, and may be biased where the strain changes the film's area by over 5%, as it does in this cell. The size of that bias wasn't calculated.", "warnings": ["This face's ending names its highest atoms, or an ionic crystal's highest cation, which needn't make up its whole outer plane.", "The film is perfectly ordered, and none of its elements is let gather at a face. Its contact angle is only formal."], "work_of_adhesion_J_per_m2": 3.85, "work_to_part_J_per_m2": 3.85, "work_to_part_before_sides_relax_J_per_m2": 4.17, "work_to_part_by_PET_MAD_J_per_m2": 3.29, "contact_angle_degrees": 14, "metal_surface_energy_J_per_m2": 1.95, "ceramic_surface_energy_mean_of_both_faces_J_per_m2": 3.36, "first_layer_above_highest_ceramic_atom_angstrom": 1.58, "first_layer_to_nearest_ceramic_atom": {"Cu–Mo": {"least_angstrom": 2.66, "mean_angstrom": 2.77}, "Cu–B": {"least_angstrom": 1.99, "mean_angstrom": 2.28}, "Pd–Mo": {"least_angstrom": 2.67, "mean_angstrom": 2.72}, "Pd–B": {"least_angstrom": 2.15, "mean_angstrom": 2.28}}, "in_the_top_angstrom_of_a_cell_of_the_bare_face": "2 B and 4 Mo", "area_angstrom2": 91.7, "film_principal_strains": [-0.0112, -0.0677], "angle_as_laid_between_film_shortest_in_plane_bond_and_face_shortest_repeat_degrees": 33.7, "k_mesh": [5, 2, 1], "crystals": ["Mo₂B is indexed in I4/mcm, with a = 5.530 Å, c = 4.740 Å, as DFT relaxed it. It started from the Crystallography Open Database's entry 1511240, which PET-MAD relaxed first.", "CuPd is indexed in Pm-3m, with a = 2.966 Å, as DFT relaxed it. It started from the Crystallography Open Database's entry 9008813, which PET-MAD relaxed first."], "structure_relaxed_by_PET_MAD": {"cell_angstrom": [[5.53, 0.0, 0.0], [0.0, 16.59, 0.0], [0.0, 0.0, 27.036]], "elements": ["Mo", "Mo", "Mo", "Mo", "Mo", "Mo", "Mo", "Mo", "Mo", "Mo", "Mo", "Mo", "B", "B", "B", "B", "B", "B", "Mo", "Mo", "Mo", "Mo", "Mo", "Mo", "Mo", "Mo", "Mo", "Mo", "Mo", "Mo", "B", "B", "B", "B", "B", "B", "Mo", "Mo", "Mo", "Mo", "Mo", "Mo", "Mo", "Mo", "Mo", "Mo", "Mo", "Mo", "B", "B", "B", "B", "B", "B", "Mo", "Mo", "Mo", "Mo", "Mo", "Mo", "Mo", "Mo", "Mo", "Mo", "Mo", "Mo", "B", "B", "B", "B", "B", "B", "Pd", "Pd", "Pd", "Pd", "Pd", "Pd", "Pd", "Pd", "Cu", "Cu", "Cu", "Cu", "Cu", "Cu", "Cu", "Cu", "Pd", "Pd", "Pd", "Pd", "Pd", "Pd", "Pd", "Pd", "Cu", "Cu", "Cu", "Cu", "Cu", "Cu", "Cu", "Cu", "Pd", "Pd", "Pd", "Pd", "Pd", "Pd", "Pd", "Pd", "Cu", "Cu", "Cu", "Cu", "Cu", "Cu", "Cu", "Cu", "Pd", "Pd", "Pd", "Pd", "Pd", "Pd", "Pd", "Pd", "Cu", "Cu", "Cu", "Cu", "Cu", "Cu", "Cu", "Cu"], "positions_angstrom": [[3.636, 0.998, 5.507], [3.636, 6.528, 5.507], [3.636, 12.058, 5.507], [0.992, 1.898, 5.504], [0.992, 7.428, 5.504], [0.992, 12.958, 5.504], [1.894, 4.54, 5.502], [1.894, 10.07, 5.502], [1.894, 15.6, 5.502], [4.539, 3.633, 5.5], [4.539, 9.163, 5.5], [4.539, 14.693, 5.5], [2.765, 2.768, 6.698], [2.765, 8.298, 6.698], [2.765, 13.829, 6.698], [5.53, 16.589, 6.406], [5.53, 5.529, 6.406], [5.53, 11.059, 6.406], [0.936, 3.733, 7.783], [0.936, 9.263, 7.783], [0.936, 14.793, 7.783], [3.732, 4.594, 7.783], [3.732, 10.124, 7.783], [3.732, 15.654, 7.783], [4.595, 1.799, 7.784], [4.595, 7.329, 7.784], [4.595, 12.859, 7.784], [1.799, 0.935, 7.784], [1.799, 6.465, 7.784], [1.799, 11.995, 7.784], [2.765, 2.765, 8.983], [2.765, 8.295, 8.983], [2.765, 13.825, 8.983], [0.0, 0.0, 8.982], [0.0, 5.53, 8.982], [0.0, 11.06, 8.982], [3.684, 0.965, 10.208], [3.717, 6.467, 10.168], [3.703, 11.996, 10.22], [0.944, 1.837, 10.22], [0.956, 7.364, 10.169], [0.926, 12.864, 10.212], [1.842, 4.562, 10.213], [1.824, 10.125, 10.223], [1.81, 15.654, 10.169], [4.585, 3.696, 10.219], [4.604, 9.258, 10.21], [4.572, 14.757, 10.167], [-0.03, -0.001, 11.386], [0.029, 5.527, 11.392], [-0.001, 11.059, 11.516], [2.763, 2.764, 11.522], [2.794, 8.294, 11.402], [2.736, 13.824, 11.399], [0.93, 3.723, 12.588], [1.028, 9.241, 12.6], [0.814, 14.697, 12.416], [3.795, 4.584, 12.601], [3.698, 10.1, 12.583], [3.583, 15.717, 12.42], [4.598, 1.803, 12.574], [4.712, 7.422, 12.417], [4.499, 12.88, 12.601], [1.733, 0.943, 12.598], [1.948, 6.398, 12.414], [1.835, 12.016, 12.58], [2.767, 2.76, 13.418], [2.846, 8.16, 13.313], [2.679, 13.953, 13.314], [-0.085, -0.131, 13.314], [0.08, 5.663, 13.314], [0.003, 11.06, 13.418], [6.908, 10.91, 15.102], [6.758, 7.093, 14.899], [6.95, 2.617, 15.107], [7.103, 15.389, 14.892], [4.172, 11.22, 15.093], [3.994, 6.745, 14.91], [4.155, 2.925, 15.087], [4.336, 15.04, 14.913], [5.844, 13.13, 14.868], [5.246, 9.002, 14.88], [5.607, 4.832, 15.13], [5.498, 0.714, 15.124], [8.255, 13.128, 15.131], [8.364, 9.008, 15.123], [8.02, 4.837, 14.89], [8.617, 0.708, 14.858], [6.929, 13.074, 17.271], [6.884, 8.934, 17.226], [6.924, 4.78, 17.277], [6.971, 0.641, 17.227], [4.207, 13.107, 17.231], [4.157, 8.912, 17.27], [4.119, 4.81, 17.23], [4.165, 0.618, 17.262], [5.528, 11.007, 17.284], [5.516, 6.846, 17.167], [5.53, 2.713, 17.264], [5.608, 15.172, 17.162], [8.323, 11.008, 17.264], [8.248, 6.875, 17.163], [8.327, 2.714, 17.285], [8.335, 15.141, 17.167], [6.927, 10.933, 19.439], [6.927, 6.785, 19.439], [6.927, 2.638, 19.439], [6.927, 15.08, 19.439], [4.162, 10.933, 19.439], [4.162, 6.785, 19.439], [4.162, 2.638, 19.439], [4.162, 15.08, 19.439], [5.545, 13.006, 19.439], [5.545, 8.859, 19.439], [5.545, 4.711, 19.439], [5.545, 0.564, 19.439], [8.31, 13.006, 19.439], [8.31, 8.859, 19.439], [8.31, 4.711, 19.439], [8.31, 0.564, 19.439], [6.927, 13.006, 21.536], [6.927, 8.859, 21.536], [6.927, 4.711, 21.536], [6.927, 0.564, 21.536], [4.162, 13.006, 21.536], [4.162, 8.859, 21.536], [4.162, 4.711, 21.536], [4.162, 0.564, 21.536], [5.545, 10.933, 21.536], [5.545, 6.785, 21.536], [5.545, 2.638, 21.536], [5.545, 15.08, 21.536], [8.31, 10.933, 21.536], [8.31, 6.785, 21.536], [8.31, 2.638, 21.536], [8.31, 15.08, 21.536]]}, "structure_relaxed_by_DFT": {"cell_angstrom": [[5.53, 0.0, 0.0], [0.0, 16.59, 0.0], [0.0, 0.0, 27.036]], "elements": ["Mo", "Mo", "Mo", "Mo", "Mo", "Mo", "Mo", "Mo", "Mo", "Mo", "Mo", "Mo", "B", "B", "B", "B", "B", "B", "Mo", "Mo", "Mo", "Mo", "Mo", "Mo", "Mo", "Mo", "Mo", "Mo", "Mo", "Mo", "B", "B", "B", "B", "B", "B", "Mo", "Mo", "Mo", "Mo", "Mo", "Mo", "Mo", "Mo", "Mo", "Mo", "Mo", "Mo", "B", "B", "B", "B", "B", "B", "Mo", "Mo", "Mo", "Mo", "Mo", "Mo", "Mo", "Mo", "Mo", "Mo", "Mo", "Mo", "B", "B", "B", "B", "B", "B", "Pd", "Pd", "Pd", "Pd", "Pd", "Pd", "Pd", "Pd", "Cu", "Cu", "Cu", "Cu", "Cu", "Cu", "Cu", "Cu", "Pd", "Pd", "Pd", "Pd", "Pd", "Pd", "Pd", "Pd", "Cu", "Cu", "Cu", "Cu", "Cu", "Cu", "Cu", "Cu", "Pd", "Pd", "Pd", "Pd", "Pd", "Pd", "Pd", "Pd", "Cu", "Cu", "Cu", "Cu", "Cu", "Cu", "Cu", "Cu", "Pd", "Pd", "Pd", "Pd", "Pd", "Pd", "Pd", "Pd", "Cu", "Cu", "Cu", "Cu", "Cu", "Cu", "Cu", "Cu"], "positions_angstrom": [[3.636, 0.998, 5.507], [3.636, 6.528, 5.507], [3.636, 12.058, 5.507], [0.992, 1.898, 5.504], [0.992, 7.428, 5.504], [0.992, 12.958, 5.504], [1.894, 4.54, 5.502], [1.894, 10.07, 5.502], [1.894, 15.6, 5.502], [4.539, 3.633, 5.5], [4.539, 9.163, 5.5], [4.539, 14.693, 5.5], [2.765, 2.768, 6.698], [2.765, 8.298, 6.698], [2.765, 13.829, 6.698], [5.53, 16.589, 6.406], [5.53, 5.529, 6.406], [5.53, 11.059, 6.406], [0.936, 3.733, 7.783], [0.936, 9.263, 7.783], [0.936, 14.793, 7.783], [3.732, 4.594, 7.783], [3.732, 10.124, 7.783], [3.732, 15.654, 7.783], [4.595, 1.799, 7.784], [4.595, 7.329, 7.784], [4.595, 12.859, 7.784], [1.799, 0.935, 7.784], [1.799, 6.465, 7.784], [1.799, 11.995, 7.784], [2.765, 2.765, 8.983], [2.765, 8.295, 8.983], [2.765, 13.825, 8.983], [0.0, 0.0, 8.982], [0.0, 5.53, 8.982], [0.0, 11.06, 8.982], [3.688, 0.961, 10.175], [3.724, 6.464, 10.136], [3.708, 12.001, 10.196], [0.943, 1.828, 10.194], [0.959, 7.367, 10.136], [0.928, 12.866, 10.177], [1.843, 4.568, 10.175], [1.826, 10.121, 10.194], [1.808, 15.657, 10.135], [4.588, 3.703, 10.193], [4.606, 9.255, 10.175], [4.571, 14.755, 10.137], [-0.022, -0.001, 11.342], [0.025, 5.532, 11.344], [0.003, 11.062, 11.485], [2.765, 2.766, 11.493], [2.791, 8.294, 11.356], [2.743, 13.829, 11.358], [0.926, 3.728, 12.566], [1.022, 9.238, 12.583], [0.81, 14.675, 12.384], [3.785, 4.593, 12.582], [3.692, 10.097, 12.559], [3.575, 15.745, 12.389], [4.608, 1.805, 12.555], [4.721, 7.448, 12.39], [4.513, 12.888, 12.586], [1.747, 0.942, 12.586], [1.958, 6.378, 12.381], [1.846, 12.025, 12.564], [2.769, 2.765, 13.39], [2.849, 8.149, 13.288], [2.682, 13.973, 13.282], [-0.082, -0.142, 13.282], [0.085, 5.676, 13.279], [0.005, 11.06, 13.387], [6.91, 10.917, 15.051], [6.76, 7.106, 14.842], [6.938, 2.626, 15.058], [7.092, 15.4, 14.842], [4.156, 11.24, 15.027], [3.998, 6.761, 14.875], [4.164, 2.949, 15.023], [4.324, 15.059, 14.87], [5.824, 13.145, 14.899], [5.253, 9.017, 14.899], [5.616, 4.857, 15.089], [5.48, 0.726, 15.071], [8.236, 13.15, 15.089], [8.372, 9.018, 15.077], [8.022, 4.852, 14.897], [8.596, 0.725, 14.894], [6.934, 13.022, 17.231], [6.885, 8.909, 17.153], [6.919, 4.726, 17.231], [6.968, 0.613, 17.15], [4.201, 13.078, 17.164], [4.149, 8.863, 17.222], [4.122, 4.783, 17.165], [4.174, 0.567, 17.218], [5.512, 10.966, 17.22], [5.533, 6.811, 17.116], [5.516, 2.67, 17.214], [5.618, 15.124, 17.112], [8.334, 10.966, 17.213], [8.234, 6.829, 17.115], [8.342, 2.67, 17.221], [8.321, 15.106, 17.115], [6.927, 10.949, 19.373], [6.927, 6.801, 19.373], [6.927, 2.654, 19.373], [6.927, 15.096, 19.373], [4.162, 10.949, 19.373], [4.162, 6.801, 19.373], [4.162, 2.654, 19.373], [4.162, 15.096, 19.373], [5.545, 13.023, 19.373], [5.545, 8.875, 19.373], [5.545, 4.728, 19.373], [5.545, 0.58, 19.373], [8.31, 13.023, 19.373], [8.31, 8.875, 19.373], [8.31, 4.728, 19.373], [8.31, 0.58, 19.373], [6.927, 13.023, 21.47], [6.927, 8.875, 21.47], [6.927, 4.728, 21.47], [6.927, 0.58, 21.47], [4.162, 13.023, 21.47], [4.162, 8.875, 21.47], [4.162, 4.728, 21.47], [4.162, 0.58, 21.47], [5.545, 10.949, 21.471], [5.545, 6.801, 21.471], [5.545, 2.654, 21.471], [5.545, 15.096, 21.471], [8.31, 10.949, 21.471], [8.31, 6.801, 21.471], [8.31, 2.654, 21.471], [8.31, 15.096, 21.471]]}, "run_times": ["search of a film's placings with PET-MAD (136 atoms): 76 s on 16 vCPUs (AMD EPYC).", "r²SCAN+rVV10 relaxation of a slab, 5 runs (64 to 136 atoms): 46 to 458 s each on 16 vCPUs (AMD EPYC, Intel Xeon)."]}